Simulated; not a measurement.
{"formula": "YHfSi", "space_group": "P4/nmm", "property": "orbital make-up of the electronic states", "method": {"name": "r²SCAN, with Löwdin's projections of the states", "program": "our DFT code", "known_error": "In our tests on 61 crystals, our DFT code and VASP agreed within 0.05 eV on a centre and 1 point on a share nine times in ten, but another choice of orbitals often changes a share by 10 to 60% of itself, and typically moves a centre by 0.1 eV, or by 0.3 for an early metal's d and 0.7 for a metal's p."}, "notes": ["Our DFT code projects the states on free atoms' orbitals, made orthogonal by Löwdin's method, and our own script averages over energy, so counts and shares are approximate.", "A shell's centre is the mean energy of the middle 80% of its filled states, over all its element's atoms, and its marks are the means around their 10% and 90% points. Its count includes its share of the bonds, so a formally empty shell has one too.", "Energies are from the Fermi level, and states are counted down to −17 eV. A shell may have gaps between its marks, so its centre is a mean and needn't be a level. Weight in a distant band can pull a mark far out, and the centre too.", "Densities of states are of both spins, and are converged to about 5%, except beside narrow peaks and in dips. Those at the Fermi level are averaged over about 0.1 eV, so beside a steep edge they take in its tail.", "The rest of the states lies in shells that aren't named, such as most elements' outer s, or in no orbital, as between the atoms. Most metals' empty p shells aren't projected on, so their neighbours' counts and shares take in part of that weight.", "The d shell of Y is wide enough to take in part of the neighbours' states, so its weight in the filled states and at the Fermi level can be too high.", "These states are calculated without spin–orbit coupling, which would split Hf 5d."], "caution": "The crystal's structure or ground state is in some doubt; see the notes after the results.", "structure": {"origin_choice": 2, "cell": {"a": 4.165, "c": 7.763}, "sites": [["Y", "2c", 0.25, 0.25, 0.3485], ["Hf", "2a", 0.75, 0.25, 0], ["Si", "2c", 0.25, 0.25, 0.7496]], "relaxed_in": "r²SCAN", "starting_structure": "a calculated one from the Alexandria database"}, "values": {"filled_shells": {"Y 4d": {"electrons_per_atom": 2.0, "centre_eV": -1.75, "lower_mark_eV": -5.8, "upper_mark_eV": -0.3}, "Hf 5d": {"electrons_per_atom": 3.1, "centre_eV": -1.67, "lower_mark_eV": -5.0, "upper_mark_eV": -0.3}, "Si 3p": {"electrons_per_atom": 3.2, "centre_eV": -2.35, "lower_mark_eV": -4.0, "upper_mark_eV": -0.8}}, "states_at_the_fermi_level_per_eV_per_atom": 0.59, "mean_states_per_eV_per_atom_in_ranges_from_the_fermi_level": {"−1.5 to 0 eV": 0.76, "−0.3 to 0 eV": 0.78, "0 to 0.3 eV": 0.6, "0 to 1.5 eV": 0.6}, "shares_at_the_fermi_level_percent": {"Hf 5d": 48, "Y 4d": 33, "Si 3p": 10, "the rest": 8}, "states_at_the_fermi_level_per_eV_per_atom_of_its_element": {"Y 4d": 0.59, "Hf 5d": 0.85, "Si 3p": 0.18}}, "ground_state": {"method": "r²SCAN", "program": "our DFT code", "energy_above_hull_meV_per_atom": 67, "magnetic_order": "ferrimagnetic", "kind_of_order_is_decided_in_this_method": false}, "notes_on_the_results": {"notes": ["Within 1.5 eV of the Fermi level the density of states, per eV and atom and averaged over about 0.1 eV, is highest (1.73) at −0.70 eV. It stays above half of that from −0.93 to −0.53 eV. Within 1.5 eV of the Fermi level it is lowest (0.22) at −1.30 eV.", "The remaining notes are on the crystal's structure and ground state.", "The magnetic order is undecided, since the lowest states are too close to rank with confidence. DFT often gives a metal weak moments that the real one lacks, so this one's may not be real."]}, "run_times": {"this_property": ["Our DFT code, r²SCAN single point with density of states (6 atoms, 405 k-points, 2,304-point k-mesh for the density of states, spin-polarised): 23 s on 16 vCPUs (AMD EPYC)."]}}